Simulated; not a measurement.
{"formula": "Sc3TiZn4", "space_group": "P4/mmm", "property": "a calculation that gave no result", "of": {"calculation": "magnetocrystalline anisotropy", "settings": {"functional": "r2SCAN", "self-consistent": false}}, "method": {"name": "magnetocrystalline anisotropy, for the crystal as relaxed in r²SCAN", "program": "dft"}, "notes": ["The remaining notes are on the crystal's structure and ground state.", "r²SCAN can give a metal moments that are too large, or that the real one lacks, and can choose the wrong order."], "structure": {"cell": {"a": 3.309, "c": 12.93}, "sites": [["Sc", "1a", 0, 0, 0], ["Sc", "2g", 0, 0, 0.2595], ["Ti", "1b", 0, 0, 0.5], ["Zn", "2h", 0.5, 0.5, 0.1292], ["Zn", "2h", 0.5, 0.5, 0.388]], "relaxed_in": "r²SCAN", "starting_structure": "a calculated one from the Alexandria database"}, "ground_state": {"method": "r²SCAN", "program": "dft", "energy_above_hull_meV_per_atom": 16, "magnetic_order": "antiferromagnetic"}, "notes_on_the_results": {"notes": ["The anisotropy is not settled, since the spins' response to spin–orbit coupling could not be solved."]}, "run_times": {"this_calculation": ["r²SCAN single point with force-theorem magnetic anisotropy, stopped by an error (16 atoms, 144 k-points, spin-polarised): 67 s on 16 vCPUs (AMD EPYC)."]}}